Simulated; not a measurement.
{"formula": "NaCeBe2H8", "space_group": "R-3", "property": "Bader charges", "method": {"name": "r²SCAN, with Bader's analysis of the density", "program": "our DFT code", "known_error": "In our tests on over 100 crystals, our DFT code's and VASP's mean charges of an element differed by 0.01 e in the median, and by about 0.3 e at most, in perchlorates, where our DFT code's match a calculation with all the electrons."}, "notes": ["A Bader charge is not an oxidation state: in a salt it's usually smaller, and in an alloy it also counts how the atoms share the space.", "Our own script averages the atoms' charges, and gives any maximum of the density on a bond between two like atoms of a non-metal or metalloid to those atoms.", "The remaining notes are on the crystal's structure and ground state.", "r²SCAN leaves the 4f electron of trivalent Ce at the Fermi level, which can make an insulator a metal. A partly filled 4f shell has several states in r²SCAN, and a calculation can end in one that is up to 0.1 eV per atom above the lowest.", "r²SCAN can choose the wrong magnetic order, or give one to a crystal that really has none."], "caution": "The crystal's structure or ground state is in some doubt; see the notes after the results.", "values": {"mean_charges_e": {"Na": 0.88, "Ce": 1.93, "Be": 1.61, "H": -0.76}, "mean_basin_volumes_Å3": {"Na": 9.6, "Ce": 19.1, "Be": 2.1, "H": 10.6}}, "structure": {"cell": {"a": 4.519, "c": 20.007}, "sites": [["Na", "3a", 0, 0, 0], ["Ce", "3b", 0, 0, 0.5], ["Be", "6c", 0, 0, 0.2447], ["H", "6c", 0, 0, 0.1705], ["H", "18f", 0, 0.416, 0.0707]], "relaxed_in": "r²SCAN", "starting_structure": "a calculated one from the Alexandria database"}, "ground_state": {"method": "r²SCAN", "program": "our DFT code", "energy_above_hull_meV_per_atom": 0, "magnetic_order": "ferromagnetic", "kind_of_order_is_decided_in_this_method": false}, "notes_on_the_results": {"notes": ["The remaining notes are on the crystal's structure and ground state.", "The magnetic order is undecided, since the lowest states are too close to rank with confidence.", "Beside the open 4f shell of trivalent Ce, the gap in r²SCAN usually opens at the 4f levels, and one of this size was typically a third of HSE06's in our tests."]}, "run_times": {"this_property": ["Our DFT code, r²SCAN single point with Bader charges (12 atoms, 338 k-points, spin-polarised): 14 s on 16 vCPUs (Intel Xeon)."]}}